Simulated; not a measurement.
{"fragment": "Al(CH3)", "formula": "AlCH3", "covered_by": "C*, 9 in the cell, or 8.9 a nm²", "face": "RhAl(110)", "about": "Part of a network of reactions for the thermal atomic layer deposition of RhAl on itself. The slab was cut from the crystal at rev-vdW-DF2's lattice (a = 2.990 Å), and is 6.4 Å thick, with its lowest 50% of atoms held and Al and Rh outermost. In rev-vdW-DF2 it had the lowest surface energy of 8 endings of 5 low-index faces that aren't polar, each in its smallest cell, at chemical potentials midway between those of the film's equilibria with its two neighbouring solids. In rev-vdW-DF2's tests of this slab with Cl, CO and an adatom, a finer k-mesh than the energies' moved an energy of adsorption by up to 0.04 eV (2.3%), a wider cell (where the site was the same) by 0.009 eV (0.5%), and more held layers by 0.06 eV (3.7%), where the percentages are of those energies' mean size.", "method": "Plane-wave PAW DFT in our DFT code. rev-vdW-DF2 made the structures and vibrations, from starts that learned potentials proposed, and r²SCAN+rVV10, optB88-vdW and RPBE are single points on those structures. optB88-vdW is close kin to rev-vdW-DF2, so their agreement shows little. RPBE has no dispersion, so it binds large fragments too weakly, to the slab and to each other. A star marks what is adsorbed. Energies are electronic, with no zero-point energy unless they say so. PET-MAD ran with D3 dispersion. The slab is Al32Rh32, with its lowest 32 atoms held, in a cell of 1.01 nm² by 25 Å, with a dipole correction. Its k-mesh is 2×2 shifted for structures and 3×3 for energies, which are extrapolated from a Gaussian smearing of 0.2 eV. Each energy had a search for lower electronic states. rev-vdW-DF2's also tested for a magnet, and the other methods have spin only where it found one. In a bond or a structure the slab's atoms are marked (s) and the layer's (l), and z is from the slab's highest atom under the layer alone. Atoms count as bonded within 1.22 times the sum of their covalent radii plus 0.1 Å, and hollows of different stacking aren't told apart. Wavenumbers are with the slab held still, so by the reduced mass the stretch of a bond to one of its atoms is too low, by up to about half where that atom is much the lighter. The layer is held still too, so the stretch of a heavy atom's bond to one of its light atoms can be several times too low. The layer's copies are spectators, and whatever the equation names is added to them. Every structure has that same count, which stay whole on the slab but are arranged anew, and its energy is taken against the layer alone, as its own search arranged it, which needn't be the lowest way. What is added can squeeze the spectators into the rest of a small cell, which can cost more than on a wide face at this coverage. Only a metal atom that is added, bare or in a complex, may bond to spectators, and not if one of its ligands is their like. Any other bond to one counts as another species, and so as another step. Whether such a layer would form, or last at a process's temperature, isn't tested here.", "the_layer_alone_in_rev-vdW-DF2": {"copies_by_their_bonds": {"C to 2 Al and 2 Rh": 6, "C to 1 Al and 2 Rh": 2, "C to 2 Al and 3 Rh": 1}, "it_rebuilds_the_face": "It moves atoms of the slab by up to about 1.8 Å."}, "known_errors": ["Against 9 binding energies of H, O and small molecules on Ru, Rh and Ir, derived from measurements, the mean absolute error was 0.33 eV (29% of the mean size) in rev-vdW-DF2, 0.49 (43%) in r²SCAN+rVV10, 0.33 (29%) in optB88-vdW and 0.29 (25%) in RPBE. In rev-vdW-DF2, all of them were too strong. RPBE's error is mostly that of NH₃ and two alkanes, which it binds too weakly or not at all. In rev-vdW-DF2, 7 differences between them of over 0.2 eV (0.61 on average) were 25% off, and 100% had the right sign. So rev-vdW-DF2 missed our pass mark (0.2 eV and 25%, with differences under 50% off and 85% right in sign). Trends between faces are barely tested. No measured case had a halogen, a precursor or a large ligand, or was on Mo or a compound.", "In all 26 whole reactions that were checked against tabulated enthalpies (of metal halides, carbonyls and RuO₄), all four methods put the way from the gaseous precursor to the film too far uphill, by a mean 1.6 to 1.9 eV a molecule (47% to 57% of the mean size). Their spread doesn't show this error, and how it's shared among the steps is unknown.", "That check is of clean faces. Among spectators only two values were checked, water's binding among O on Ru and CO's barrier to burning among O on Rh (with 0.44 of a layer, against the measured 0.5), and the mean absolute error was 0.18 eV (20% of the mean size) in rev-vdW-DF2, 0.33 (37%) in r²SCAN+rVV10, 0.18 (21%) in optB88-vdW and 0.27 (30%) in RPBE. These are too few for a pass.", "A lower arrangement may exist. A fragment that is no step's reactant has seldom had such a start.", "Of 161 random states and tops on covered faces, a search twice as long from another seed found one lower by over 0.1 eV for 29 (18%), by 1.12 eV at most, and only a higher one for 25. It found one for 1 of the 2 that had none.", "In 14 random cases with no spin in the narrower cells, VASP's r²SCAN+rVV10 gave the saddles' heights over their two ends within 0.008 eV of this program's on average (1.0% of their mean size), and 0.04 eV at worst."], "search": "The learned potential PET-MAD relaxed 120 starts, and then 96 changes to the lowest. Some were set aside, as two spectators came within bonding distance (70 starts); one of the slab's atoms left its site (8 starts). Another learned potential relaxed the lowest again. DFT relaxed 5 of the proposed structures.", "reaction": "Al(solid) + CH4(g) → Al(CH3)* + 0.5 H2(g)", "its_energy_eV": {"covered": {"rev-vdW-DF2": -1.71, "r²SCAN+rVV10": -1.85, "optB88-vdW": -1.87, "RPBE": -1.4, "range": "0.47 eV, 28% of their mean size (0.16 eV without RPBE)", "signs": "agree"}, "clean": {"rev-vdW-DF2": -0.95, "r²SCAN+rVV10": -1.01, "optB88-vdW": -1.03, "RPBE": -0.64}}, "rise_from_the_clean_face_eV": {"rev-vdW-DF2": -0.76, "r²SCAN+rVV10": -0.84, "optB88-vdW": -0.84, "RPBE": -0.76, "range": "0.08 eV, 10% of their mean size (0.08 eV without RPBE)", "signs": "agree"}, "in_rev-vdW-DF2": {"bonded": "Al to 1 Al and 2 Rh; Al to a spectator's C (×2)", "bonded_on_the_clean_face": "Al to 2 Al and 2 Rh", "bonds_to_the_slab_Å": {"Al1–Al(s)": [2.69], "Al1–Rh(s)": [2.76, 2.85]}, "own_bonds_Å": {"Al1–C2": 1.96, "C2–H3": 1.1, "C2–H4": 1.1, "C2–H5": 1.1}, "bader_charge_e": 1.49, "bader_charges_e": {"Al1": 2.22, "C2": -0.73, "H3": -0.0, "H4": 0.0, "H5": 0.0}, "work_function_eV": {"the_layer_alone": 4.32, "with_it": 4.45}, "wavenumbers_cm-1": "70 94 100 162 284 348 639 651 660 1174 1399 1402 2929 3007 3008", "to_the_nearest_spectators_Å": ["Al1–C(l) 1.94", "Al1–C(l) 1.99", "Al1–C(l) 3.59"], "structure_Å": "Al1 0.00 0.00 0.60; C2 -0.78 0.89 2.16; H3 -0.57 1.97 2.17; H4 -1.88 0.76 2.16; H5 -0.40 0.46 3.10; Al(s) 1.34 -1.35 -1.31; Rh(s) 0.54 1.66 -1.65; Rh(s) -1.33 -0.58 -1.75; C(l) -0.38 -1.69 -0.28; C(l) 1.71 0.42 -0.34; C(l) -2.91 0.54 -1.44"}, "doubts": ["Some of these results are doubtful; see the notes after them."], "notes_on_the_results": {"doubts": ["Al(CH3)*, with the layer, moves an atom of the slab by about 2.05 Å, so it doesn't simply lie on the face as that was cut.", "The layer itself may not last. In rev-vdW-DF2 a structure of it in which one of the slab's atoms left its site lay 0.51 eV lower, and was set aside."]}, "run_times": ["a search for a fragment's layers with the learned potential PET-MAD (80 atoms): 2,221 s on 16 vCPUs (AMD EPYC).", "anneals by molecular dynamics, and relaxations with a learned potential, and not DFT (73 atoms): 136 s on one shared H100.", "relaxations with a learned potential, and not DFT, 2 runs (73 to 78 atoms): 3 s each on one shared H100.", "rev-vdW-DF2 relaxation of a slab in our DFT code, 10 runs (73 to 78 atoms): 80 to 243 s each on 16 vCPUs (AMD EPYC, Intel Xeon).", "rev-vdW-DF2 single point on a slab in our DFT code, with a search for lower electronic states, 7 runs (73 to 78 atoms): 20 to 382 s each on 16 vCPUs (AMD EPYC, Intel Xeon).", "a search for a fragment's poses with the learned potential PET-MAD (69 atoms): 145 s on 16 vCPUs (AMD EPYC).", "a search for a fragment's poses among spectators with the learned potential PET-MAD (78 atoms): 780 s on 16 vCPUs (AMD EPYC).", "r²SCAN+rVV10 single point on a slab in our DFT code, with a search for lower electronic states, 3 runs (73 to 78 atoms): 103 to 207 s each on 16 vCPUs (AMD EPYC, Intel Xeon).", "optB88-vdW single point on a slab in our DFT code, with a search for lower electronic states, 3 runs (73 to 78 atoms): 35 to 51 s each on 16 vCPUs (AMD EPYC, Intel Xeon).", "RPBE single point on a slab in our DFT code, with a search for lower electronic states, 3 runs (73 to 78 atoms): 30 to 41 s each on 16 vCPUs (AMD EPYC, Intel Xeon).", "rev-vdW-DF2 force constants of an adsorbate by finite differences in our DFT code (78 atoms): 266 s on 16 vCPUs (AMD EPYC)."]}